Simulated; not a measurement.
{"formula": "YAm3N4", "space_group": "Cmmm", "property": "relaxed structure and formation energy", "method": {"name": "r²SCAN", "program": "dft", "known_error": "On compounds of Pa to Cm in our tests, with or without rVV10, it missed over 50 measured formation enthalpies by 0.07 to 0.08 eV per atom and 147 volumes by 2.2% on average."}, "notes": ["DFT took every step of the relaxation. No distortion of lower symmetry was looked for, except any that an order of spins or orbitals brings, so the crystal may be unstable against one.", "The values with spin–orbit coupling rest on a further run, with no atom moved and the spins started along c. All the others leave it out. With Pa to Cm we haven't tested the coupling's effect on the formation energy against measurement, and it can differ much between functionals and between programs.", "The hull is built from a list of measured and predicted phases of these elements, in the same method. Most of those were relaxed by a learned potential and then loosely by DFT, which in a few left the potential's cell as it was.", "In our tests the cohesive energies of 22 transition metals missed by 0.4 eV per atom on average, and a compound carries its elements' errors in proportion.", "In our tests the cohesive energies of Th to Cm missed by up to 1 eV per atom.", "The density takes Am's mass number as 243.", "The states at the Fermi level are averaged over about 0.1 eV.", "A label such as Am1 counts that element's sites, in the structure's order.", "Our list of phases has no other structure of this formula, so none was compared.", "Nearly all the compounds of Am from which the hull is built are copies of like elements' compounds, so a missing competing phase is likelier than usual.", "A partly filled 5f shell has several states in r²SCAN, and a calculation can end in one that is up to 0.1 eV per atom above the lowest, with another gap and another ranking of the magnetic orders. In our tests, r²SCAN's volumes for metals with moments on americium ran from 4 to 15% too large. In our tests against measurement, r²SCAN bound trivalent americium too weakly, by about 0.8 eV for each Am atom, and tetravalent by 0.4. So it can make americium divalent where it really isn't.", "The moments on americium are the spins alone, without the orbital moment. In trivalent americium, the usual kind, the orbital moment cancels the spin, so americium may really have no moment.", "Americium has no stable isotope, so this crystal is radioactive.", "DFT can miss strong correlation in the 5f bands of americium, so the real states at the Fermi level may be quite different.", "r²SCAN can give a metal moments that are too large, or that the real one lacks, and can choose the wrong order."], "caution": "Some of these results are doubtful; see the notes after them.", "values": {"formation_energy_eV_per_atom": -1.448, "energy_above_hull_meV_per_atom": 15, "cohesive_energy_eV_per_atom": 5.22, "band_gap_eV": 0.0, "states_at_fermi_level_per_eV_per_atom": 0.66, "unenhanced_sommerfeld_coefficient_mJ_per_K2_per_mol_of_atoms": 1.55, "density_g_per_cm3": 11.81, "volume_Å3_per_atom": 15.36, "magnetic_order": "ferromagnetic", "kind_of_order_is_decided_in_this_method": true, "net_moment_μB_per_formula_unit": 18.0, "formation_energy_with_spin_orbit_eV_per_atom": -1.535, "band_gap_with_spin_orbit_eV": 0.0, "states_at_fermi_level_with_spin_orbit_per_eV_per_atom": 0.9, "dimensions_of_bonding": 3, "is_polar": false, "nearest_neighbours_Å": {"Y–N": 2.47, "Am–N": 2.48}, "neighbours": {"Y": "6 N (2 at 2.47 and 4 at 2.48 Å), 10 Am at 3.52 Å and 2 Y at 3.52 Å [YN₆ octahedron]", "Am1": "6 N at 2.50 Å, 10 Am at 3.52 Å and 2 Y at 3.52 Å [AmN₆ octahedron]", "Am2": "6 N (2 at 2.48 and 4 at 2.49 Å), 4 Y at 3.52 Å and 8 Am at 3.52 Å [AmN₆ octahedron]", "N1": "2 Y at 2.48 Å and 4 Am (2 at 2.48 and 2 at 2.50 Å)", "N2": "1 Y at 2.47 Å and 5 Am (4 at 2.49 and 1 at 2.50 Å)"}, "lowest_mixture_of_other_formulas": [{"formula": "AmN", "space_group": "Fm-3m", "share_of_atoms": 0.75, "formation_energy_eV_per_atom": -1.298, "structure_is_by_analogy": true}, {"formula": "YN", "space_group": "Fm-3m", "share_of_atoms": 0.25, "formation_energy_eV_per_atom": -1.959, "structure_is_from": "the Materials Project"}], "energy_above_that_mixture_meV_per_atom": 15}, "structure": {"cell": {"a": 7.034, "b": 9.94, "c": 3.516}, "sites": [["Y", "2a", 0, 0, 0], ["Am", "2b", 0.5, 0, 0], ["Am", "4f", 0.25, 0.25, 0.5], ["N", "4h", 0.2482, 0, 0.5], ["N", "4i", 0, 0.2489, 0]], "relaxed_in": "r²SCAN", "before_relaxation": {"source": "a guess, made by putting other elements into another crystal's structure, with its cell estimated from like compounds, by learned potentials and a fit to DFT's volumes", "space_group": "Cmmm", "cell": {"a": 6.991, "b": 9.877, "c": 3.494}, "sites": [["Y", "2a", 0, 0, 0], ["Am", "2b", 0.5, 0, 0], ["Am", "4f", 0.25, 0.25, 0.5], ["N", "4h", 0.2509, 0, 0.5], ["N", "4i", 0, 0.2496, 0]]}}, "notes_on_the_results": {"notes": ["Through its 6 N, Y shares edges with 2 Y and 10 Am, and corners with 6 Am. Through its 6 N, Am1 shares edges with 2 Y and 10 Am, and corners with 6 Y. Through its 6 N, Am2 shares edges with 4 Y and 8 Am, and corners with 6 Am (Am–N–Am 179°).", "The formation energy is relative to hcp Y (ferromagnetic in r²SCAN, unlike the real metal; the moments lower that metal by about 40 meV per Y atom), distorted double hcp Am (antiferromagnetic in r²SCAN, unlike the real metal) and N₂ molecules.", "The relaxed crystal is itself among the listed phases, one built by analogy with a form of YPu₃N₄.", "Spin–orbit coupling's change in the states at the Fermi level is so large that it may come from a sharp peak in the density of states, and is then unreliable."]}, "run_times": {"relaxation_and_ground_state": ["r²SCAN single point, 6 runs (8 atoms, spin-polarised): from 16 s (80 k-points) to 46 s (360 k-points, light settings) on 4 vCPUs (AMD EPYC), summing to 3.0 min.", "r²SCAN single point, 9 runs (spin-polarised): from 11 s (16 atoms, 128 k-points, light settings) to 74 s (16 atoms, 336 k-points) on 16 vCPUs, summing to 5.0 min.", "r²SCAN relaxation, 3 runs (spin-polarised): from 46 s (8 atoms, 324 k-points, 6 steps) to 6.2 min (16 atoms, 162 k-points, 12 steps) on 16 vCPUs, summing to 10 min.", "r²SCAN single point with band energies, 2 runs (8 atoms, 686 k-points, spin-polarised): 21 s (bands at 17 k-points) and 29 s (bands at 328 k-points) on 16 vCPUs (AMD EPYC).", "r²SCAN single point with density of states (8 atoms, 128 k-points, 1,024-point k-mesh for the density of states, spin-polarised): 12 s on 16 vCPUs (AMD EPYC).", "r²SCAN+SOC single point with density of states (8 atoms, 128 k-points, 1,024-point k-mesh for the density of states): 1.9 min on 16 vCPUs (Intel Xeon).", "Together these used 5.0 vCPU-hours."]}}